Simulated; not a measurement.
{"formula": "Ag2PuS3", "space_group": "Immm", "property": "magnetic ground state among collinear orders", "method": {"name": "r²SCAN", "program": "dft", "known_error": "On compounds of Ce, Yb and the actinides in our tests, it told rightly whether a magnet has a net moment or is an antiferromagnet in 29 of 41, and gave moments to 30 of 43 that have no magnetic order."}, "notes": ["The moments are spins alone, and a site's is that within a sphere whose radius is about 0.4 of its atom's shortest bond.", "A label such as S1 counts that element's sites, in the structure's order.", "The values with spin–orbit coupling rest on a further run, with no atom moved and the spins started along c. All the others leave it out. A small change in an actinide's spin doesn't show that the coupling matters little.", "The polarisation is averaged over about 0.1 eV.", "A partly filled 5f shell has several states in r²SCAN, and a calculation can end in one that is up to 0.1 eV per atom above the lowest, with another gap and another ranking of the magnetic orders.", "The moments on plutonium are the spins alone, without the orbital moment, which opposes the spin and is usually as large or larger. The real moments on plutonium, and their order, may be quite different, or they may vanish. With five 5f electrons plutonium's real moment is about 1 μB at most, and with six it is zero, so a larger spin here doesn't mean a larger real moment.", "r²SCAN can give a metal moments that are too large, or that the real one lacks, and can choose the wrong order."], "caution": "Some of these results are doubtful; see the notes after them.", "values": {"magnetic_order": "ferromagnetic", "kind_of_order_is_decided_in_this_method": false, "net_moment_μB_per_formula_unit": 4.08, "magnetisation_T": 0.38, "site_moments_μB": {"Ag": -0.05, "Pu": 4.25, "S1": -0.12, "S2": -0.12}, "spin_polarisation_at_fermi_level_percent": 61, "with_spin_orbit": {"sizes_of_spin_moments_μB": {"Pu": 4.02}, "net_spin_moment_μB_per_formula_unit": 3.9}, "without_it_on_the_same_k_points": {"sizes_of_spin_moments_μB": {"Pu": 4.25}, "net_spin_moment_μB_per_formula_unit": 4.04}, "list_of_orders": [{"order": "spins opposed in none of the Pu–Pu pairs at 4.07 Å, none at 5.40 Å and half at 6.60 Å", "energy_meV_per_magnetic_atom": -0.3}, {"order": "spins opposed in none of the Pu–Pu pairs at 4.07 Å, none at 5.40 Å and all at 6.60 Å", "energy_meV_per_magnetic_atom": -0.2}, {"order": "parallel spins", "energy_meV_per_magnetic_atom": 0}, {"order": "spins opposed in half of the Pu–Pu pairs at 4.07 Å, none at 5.40 Å and 1/4 at 6.60 Å", "energy_meV_per_magnetic_atom": 10.9}, {"order": "spins opposed in none of the Pu–Pu pairs at 4.07 Å, all at 5.40 Å and half at 6.60 Å", "energy_meV_per_magnetic_atom": 72}]}, "structure": {"cell": {"a": 4.07, "b": 5.395, "c": 11.346}, "sites": [["Ag", "4i", 0, 0, 0.3419], ["Pu", "2a", 0, 0, 0], ["S", "2d", 0.5, 0, 0.5], ["S", "4j", 0.5, 0, 0.1612]], "relaxed_in": "r²SCAN", "starting_structure": "a calculated one from the Alexandria database"}, "ground_state": {"method": "r²SCAN", "program": "dft", "energy_above_hull_meV_per_atom": 17}, "notes_on_the_results": {"notes": ["By their coarse meshes of k-points, the list's energies can be several meV off.", "The magnetic order is undecided, since the lowest states are too close to rank with confidence. One of them has opposed spins and no net moment, and the values are for another. The pairs that S bridges at over 140° are Pu–S–Pu at 5.40 Å (180°).", "This is the lowest state found from seven collinear starts. The list's distances and energies, per Pu, are from rougher runs with fewer k-points, on the structure relaxed from parallel spins. The differences below zero are too small for those runs to tell, and the lowest had no final run. The list leaves out further states, from +22 up.", "It isn't a half-metal: the minority spin has a gap of 1.41 eV, but the Fermi level lies 0.18 eV below it. r²SCAN puts the filled 5f levels of plutonium too high and the empty ones too low, which can close a gap, and then makes its magnetic order and spin polarisation unreliable."]}}